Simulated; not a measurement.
{"formula": "LaPd4Sb", "space_group": "Cmmm", "property": "surface energy and work function", "of": {"face": "(0 0 1)", "terminations": ["LaPd2, with Pd2Sb at 2.30 Å beneath it as cut", "Pd2Sb, with LaPd2 at 2.30 Å beneath it as cut"]}, "method": {"name": "r²SCAN on a slab", "program": "dft", "known_error": "In our r²SCAN tests, work functions were 0.2 eV too low on average and up to 0.7 (37 faces of 16 crystals), and five elements' mean surface energies within 21% of measurement; compounds' are untested."}, "notes": ["The surface stress is rough: in our test on one face of a metal, it went from 0.8 to 1.9 N/m with the mesh and the thickness.", "The cut breaks 15.8 La–Pd (3.52 Å), 15.8 Pd–Pd (2.80 Å), 7.9 La–Sb (3.63 Å) and 7.9 Pd–Sb (2.75 Å) bonds per nm², for the two new faces together.", "The slab's two sides differ, so its energy and stress are their means, and any pair of numbers is in the order of the terminations.", "The slab is bare and stoichiometric. A learned potential (PET-OMat) chose its cut and starting positions, from which r²SCAN relaxed it, with its middle held. A reconstruction may have been missed, and no other thickness was tried.", "The values leave out spin–orbit coupling."], "values": {"mean_surface_energy_J_per_m2": 1.21, "work_function_eV": [3.99, 4.78], "mean_tensile_surface_stress_averaged_over_directions_N_per_m": 1.5, "outer_atoms_move_out_from_slab_middle_A": [{"La": -0.25, "Pd": 0.04}, {"Pd": -0.13, "Sb": 0.07}]}, "structure": {"cell": {"a": 5.596, "b": 9.062, "c": 4.61}, "sites": [["La", "2a", 0, 0, 0], ["Pd", "4f", 0.25, 0.25, 0.5], ["Pd", "4i", 0, 0.3338, 0], ["Sb", "2c", 0.5, 0, 0.5]], "relaxed_in": "r²SCAN", "starting_structure": "a guess, made by putting other elements into another crystal's structure, and relaxing or resizing it with learned potentials", "slab": {"atoms": 18, "thickness_A": 13.8, "surface_cell": {"a": 5.33, "b": 5.33, "gamma": 116.6}}}, "ground_state": {"method": "r²SCAN", "program": "dft", "energy_above_hull_meV_per_atom": 0, "magnetic_order": "none"}, "run_times": {"this_property": ["The learned potential PET-OMat, first guess at the structure, which DFT may not use (6 atoms): 6 s on 4 vCPUs (Intel Xeon).", "The learned potential PET-OMat, screening and relaxations of candidate slabs, 4 runs (at most 112 atoms): from 39 s (1 face) to 3.8 min (12 faces) on 16 vCPUs, summing to 6.0 min.", "r²SCAN relaxation in a fixed cell, 6 runs (cell with vacuum): from 20 s (18 atoms, 49 k-points, 4 steps) to 2.3 min (36 atoms, 25 k-points, 6 steps) on 16 vCPUs, summing to 6.2 min.", "r²SCAN single point, 11 runs: from 10 s (6 atoms, 1,848 k-points) to 1.7 min (36 atoms, 66 k-points, cell with vacuum) on 16 vCPUs, summing to 9.6 min.", "Together these used 5.8 vCPU-hours.", "These runs were for 6 cuts of its faces together."]}}